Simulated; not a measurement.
{"formula": "YTi2TaO8", "space_group": "C2/m", "property": "lattice thermal conductivity", "of": {"temperature_K": 300}, "method": {"name": "harmonic phonons by finite displacements in r²SCAN", "program": "Our DFT code for the forces and phonopy 4.13 for the interpolation, with our own scripts for the force constants and sums", "known_error": "In our tests of r²SCAN, 11 of 136 crystals with a measured structure had an imaginary mode, and in 7 crystals whose lowest mode was at 20i to 73i cm⁻¹, VASP's lay within 9 cm⁻¹ of it."}, "notes": ["Wavevectors q are in the reciprocal axes of the conventional cell.", "The values leave out spin–orbit coupling.", "The remaining notes are on the crystal's structure and ground state.", "The gap in r²SCAN is typically 20 to 30% too narrow, by our tests."], "caution": "Some of these results are doubtful; see the notes after them.", "structure": {"cell": {"a": 6.847, "b": 6.554, "c": 6.383, "beta": 91.8}, "sites": [["Y", "2a", 0, 0, 0], ["Ti", "4i", 0.4675, 0, 0.7521], ["Ta", "2c", 0, 0, 0.5], ["O", "4i", 0.296, 0, 0.5141], ["O", "4i", 0.3232, 0, 0.9866], ["O", "8j", 0.001, 0.2073, 0.7235]], "relaxed_in": "r²SCAN", "starting_structure": "a calculated one from the Alexandria database"}, "values": {"conductivity_W_per_m_K": null}, "ground_state": {"method": "r²SCAN", "program": "our DFT code", "energy_above_hull_meV_per_atom": 98, "magnetic_order": "none"}, "notes_on_the_results": {"notes": ["No conductivity was calculated, since the Boltzmann equation needs every phonon to be real.", "There are imaginary modes at 3 of the 6 wavevectors that were calculated. The lowest calculated mode is 83i cm⁻¹ at the zone-boundary point q = (1, 0, 0). It has 43% of its kinetic energy on Ta, 34% on Ti and 13% on Y. Ti moves furthest. So the crystal would distort at 0 K, unless zero-point motion prevents it. Heat can make such a structure stable, which harmonic phonons can't show."]}, "run_times": {"this_property": ["Our DFT code, r²SCAN single point, 27 runs (12 atoms, 128 k-points): 19 to 43 s each on 4 vCPUs (Intel Xeon), summing to 15 min.", "Our DFT code, r²SCAN single point, 74 runs (24 atoms, 64 k-points): 9 to 35 s each on 16 vCPUs, summing to 25 min.", "Our DFT code, r²SCAN DFPT permittivity and Born charges with their ground state (12 atoms, 96 k-points, further k-points of its own for the field's response): 25 s on 16 vCPUs (Intel Xeon).", "phonopy, phonon spectrum and thermal properties from given force constants (12 atoms): 5 s on 4 vCPUs (AMD EPYC).", "phonopy, phonon density of states from given force constants (12 atoms): 3 s on 4 vCPUs (AMD EPYC).", "Together these used 7.8 vCPU-hours."]}}